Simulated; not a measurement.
{"formula": "Sc4AlC2Bi", "space_group": "P-6m2", "property": "Bader charges", "method": {"name": "r²SCAN, with Bader's analysis of the density", "program": "our DFT code", "known_error": "In our tests on over 100 crystals, our DFT code's and VASP's mean charges of an element differed by 0.01 e in the median, and by about 0.3 e at most, in perchlorates, where our DFT code's match a calculation with all the electrons."}, "notes": ["A Bader charge is not an oxidation state: in a salt it's usually smaller, and in an alloy it also counts how the atoms share the space.", "Our own script averages the atoms' charges, and gives any maximum of the density on a bond between two like atoms of a non-metal or metalloid to those atoms.", "Electrons between the atoms, as in an electride, count as an atom's unless the density has a maximum there.", "The values leave out spin–orbit coupling."], "structure": {"cell": {"a": 3.382, "c": 14.751}, "sites": [["Sc", "2g", 0, 0, 0.3279], ["Sc", "2h", "1/3", "2/3", 0.1638], ["Al", "1a", 0, 0, 0], ["C", "2i", "2/3", "1/3", 0.2511], ["Bi", "1d", "1/3", "2/3", 0.5]], "relaxed_in": "r²SCAN", "starting_structure": "a calculated one from the Open Quantum Materials Database"}, "values": {"mean_charges_e": {"Sc": 1.63, "Al": -1.16, "C": -2.24, "Bi": -0.9}, "mean_basin_volumes_Å3": {"Sc": 11.1, "Al": 32.0, "C": 18.3, "Bi": 33.2}}, "ground_state": {"method": "r²SCAN", "program": "our DFT code", "energy_above_hull_meV_per_atom": 78, "magnetic_order": "none"}, "run_times": {"this_property": ["Our DFT code, r²SCAN single point with Bader charges (8 atoms, 900 k-points): 35 s on 4 vCPUs (Intel Xeon)."]}}